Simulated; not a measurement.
{"formula": "Na2NiPdF8", "space_group": "Cmmm", "property": "magnetic ordering temperature, exchange couplings and magnons", "method": {"name": "r²SCAN+U (U = 2.4 eV on Ni) fit to collinear orders' energies, with a classical Monte Carlo", "program": "The DFT code and UppASD 6.0.2", "known_error": "On oxides and fluorides with a U it was mostly too low, and came within a quarter of the measured ordering temperature for 7 of 9 in our first test but only 1 of 11 in a second, where it gave 0.1 to 2 times the measured one, and it was far too high for a ferromagnetic iodide."}, "notes": ["These values belong to the calculated collinear order, which may well not be the real one, and another order would have others.", "The couplings are from the energies of collinear orders, with the relaxed crystal held. 10 runs were made, in cells of up to 24 atoms. The k-meshes have 30 to 36 points.", "The model leaves out anisotropy, which can hold a collinear order against a small gain.", "The Curie–Weiss temperature is much rougher than an ordering temperature, and can have the wrong sign where couplings compete.", "A coupling's neighbours are the number of such pairs that an atom of its first site has, on average.", "With the same couplings, quantum spins S would have mean-field and Curie–Weiss temperatures (S + 1)/S times as large as these classical ones.", "With a U the couplings and magnons may still be too strong. Classical spins order too low, which can hide that in the temperature.", "The remaining notes are on the crystal's structure and ground state.", "In our tests on five chlorides and bromides, the gap in r²SCAN with a U was up to 1.5 eV too narrow. We have tested no fluoride, whose gap may be several eV too narrow.", "r²SCAN+U can choose the wrong magnetic order, or give one to a crystal that really has none."], "caution": "Some of these results are doubtful; see the notes after them.", "values": {"curie_temperature_K": null, "mean_field_temperature_K": null, "curie_weiss_temperature_K": -0.06, "model_keeps_the_order": false, "magnon_bandwidth_meV": null, "mean_spins_with_what_they_induce_μB": {"Ni": 2.0}, "chief_couplings": [{"pair": "Ni–Ni", "distance_Å": 4.97, "neighbours": 4, "J_meV": -0.02}, {"pair": "Ni–Ni", "distance_Å": 6.38, "neighbours": 2, "J_meV": 0.14}, {"pair": "Ni–Ni", "distance_Å": 6.84, "neighbours": 2, "J_meV": -0.11}, {"pair": "Ni–Ni", "distance_Å": 8.09, "neighbours": 8, "J_meV": 0.0}, {"pair": "Ni–Ni", "distance_Å": 9.36, "neighbours": 4, "J_meV": 0.0}]}, "structure": {"cell": {"a": 6.84, "b": 7.207, "c": 6.385}, "sites": [["Na", "4k", 0, 0, 0.2403], ["Ni", "2b", 0.5, 0, 0], ["Pd", "2c", 0.5, 0, 0.5], ["F", "4g", 0.2246, 0, 0], ["F", "4h", 0.221, 0, 0.5], ["F", "8n", 0, 0.3246, 0.2719]], "relaxed_in": "r²SCAN+U (U = 2.4 eV on Ni)", "starting_structure": "a calculated one from the Alexandria database"}, "ground_state": {"method": "r²SCAN+U", "program": "dft", "energy_above_hull_meV_per_atom": 76, "magnetic_order": "ferromagnetic", "kind_of_order_is_decided_in_this_method": false}, "notes_on_the_results": {"notes": ["They are fitted to E = −Σ J e·e over pairs of unit vectors, so a positive J favours parallel spins. There are 5 couplings, out to 9.4 Å, which take in those of longer bonds. The fit has no separate term for one bond within that reach, at 7.21 Å, so its coupling is either missing or taken in by others. They have as many terms as there are energies, so nothing tests the fit. One of the orders lies 0.25 meV per spin below the calculated order.", "All of one atom's couplings add up to: Ni −0.02 meV.", "Cooled in UppASD, the model ends in a spiral or canted state, 0.25 meV per spin below this order. In that state the Ni–Ni pairs at 4.97 Å that are parallel in this order have a mean cosine of −0.07, and the Ni–Ni pairs at 6.84 Å that are parallel in this order have a mean cosine of −0.99.", "In a classical Monte Carlo (UppASD) the cooled state orders at 0.89 K, against 1.9 K in mean field. Since that state isn't the collinear order that was calculated, neither of its temperatures is given as a value. In one direction the order has next to no stiffness, so the Monte Carlo's figure depends much on the shape of the sample that was simulated, and isn't given as a value.", "The remaining notes are on the crystal's structure and ground state.", "The magnetic order is undecided, since the lowest states are too close to rank with confidence."]}, "run_times": {"this_property": ["r²SCAN+U single point, 8 runs (24 atoms, spin-polarised): from 32 s (32 k-points) to 50 s (30 k-points) on 4 vCPUs (Intel Xeon), summing to 5.3 min.", "r²SCAN+U single point, 2 runs (24 atoms, 36 k-points, spin-polarised): 13 to 18 s each on 16 vCPUs (Intel Xeon).", "UppASD, classical Heisenberg Monte Carlo temperature scan with the model's ground state (1 spin and 10 couplings per cell, supercells of some thousands of spins): 46 s on 16 vCPUs (AMD EPYC).", "Together these used 42 vCPU-minutes."]}}